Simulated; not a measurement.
{"formula": "Sc2Rh4Ga3", "space_group": "C2/m", "property": "orbital make-up of the electronic states", "method": {"name": "r²SCAN, with Löwdin's projections of the states", "program": "our DFT code", "known_error": "In our tests on 61 crystals, our DFT code and VASP agreed within 0.05 eV on a centre and 1 point on a share nine times in ten, but another choice of orbitals often changes a share by 10 to 60% of itself, and typically moves a centre by 0.1 eV, or by 0.3 for an early metal's d and 0.7 for a metal's p."}, "notes": ["Our DFT code projects the states on free atoms' orbitals, made orthogonal by Löwdin's method, and our own script averages over energy, so counts and shares are approximate.", "A shell's centre is the mean energy of the middle 80% of its filled states, over all its element's atoms, and its marks are the means around their 10% and 90% points. Its count includes its share of the bonds, so a formally empty shell has one too.", "Energies are from the Fermi level, and states are counted down to −12 eV, or −17 for Sc 3d, Ga 4s and Ga 4p. A shell may have gaps between its marks, so its centre is a mean and needn't be a level. Weight in a distant band can pull a mark far out, and the centre too.", "Densities of states are of both spins, and are converged to about 5%, except beside narrow peaks and in dips. Those at the Fermi level are averaged over about 0.1 eV, so beside a steep edge they take in its tail.", "The rest of the states lies in shells that aren't named, such as most elements' outer s, or in no orbital, as between the atoms. Most metals' empty p shells aren't projected on, so their neighbours' counts and shares take in part of that weight.", "The d shell of Sc is wide enough to take in part of the neighbours' states, so its weight in the filled states and at the Fermi level can be too high."], "structure": {"cell": {"a": 7.777, "b": 4.294, "c": 8.172, "beta": 94.72}, "sites": [["Sc", "4i", 0.3137, 0, 0.7777], ["Rh", "4i", 0.0353, 0, 0.3313], ["Rh", "4i", 0.3453, 0, 0.1048], ["Ga", "2a", 0, 0, 0], ["Ga", "4i", 0.3562, 0, 0.4192]], "relaxed_in": "r²SCAN", "starting_structure": "a calculated one from the Alexandria database"}, "values": {"filled_shells": {"Sc 3d": {"electrons_per_atom": 1.8, "centre_eV": -2.73, "lower_mark_eV": -5.8, "upper_mark_eV": -0.6}, "Rh 4d": {"electrons_per_atom": 8.4, "centre_eV": -2.68, "lower_mark_eV": -4.4, "upper_mark_eV": -1.2}, "Ga 4s": {"electrons_per_atom": 1.1, "centre_eV": -7.11, "lower_mark_eV": -9.1, "upper_mark_eV": -1.8}, "Ga 4p": {"electrons_per_atom": 2.2, "centre_eV": -3.57, "lower_mark_eV": -6.5, "upper_mark_eV": -0.8}}, "states_at_the_fermi_level_per_eV_per_atom": 0.25, "mean_states_per_eV_per_atom_in_ranges_from_the_fermi_level": {"−1.5 to 0 eV": 0.54, "−0.3 to 0 eV": 0.35, "0 to 0.3 eV": 0.19, "0 to 1.5 eV": 0.42}, "shares_at_the_fermi_level_percent": {"Rh 4d": 39, "Ga 4p": 25, "Sc 3d": 22, "Ga 4s": 5, "the rest": 8}, "states_at_the_fermi_level_per_eV_per_atom_of_its_element": {"Sc 3d": 0.25, "Rh 4d": 0.22, "Ga 4s": 0.038, "Ga 4p": 0.19}}, "ground_state": {"method": "r²SCAN", "program": "our DFT code", "energy_above_hull_meV_per_atom": 90, "magnetic_order": "none"}, "notes_on_the_results": {"notes": ["Within 1.5 eV of the Fermi level the density of states, per eV and atom and averaged over about 0.1 eV, is highest (1.17) at the lower end of that range. Within 1.5 eV of the Fermi level it is lowest (0.18) at +0.20 eV."]}, "run_times": {"this_property": ["Our DFT code, r²SCAN single point with density of states (9 atoms, 500 k-points, 2,592-point k-mesh for the density of states): 40 s on 16 vCPUs (AMD EPYC)."]}}